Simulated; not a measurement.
{"formula": "Y2SnC", "space_group": "R-3m", "property": "plasma frequency and Fermi velocity", "method": {"name": "r²SCAN", "program": "The DFT code and BoltzTraP2 26.3.1", "known_error": "In our tests on 28 metals, its plasma frequencies missed the measured ones by 13% in the median and were mostly too high, most of all in the magnets Fe and FeSn, at 1.7 and 2.6 times the measured."}, "notes": ["BoltzTraP2 interpolated the bands from 598 irreducible k-points. The sums over the Fermi surface are at 300 K, without spin–orbit coupling. The plasma frequency is Drude's, unscreened. All electrons are taken to have one mean free path λ, which isn't calculated. Correlations that make electrons heavier are left out."], "structure": {"cell": {"a": 3.635, "c": 23.573}, "sites": [["Y", "6c", 0, 0, 0.2236], ["Sn", "3a", 0, 0, 0], ["C", "3b", 0, 0, 0.5]], "relaxed_in": "r²SCAN", "starting_structure": "a calculated one from the Alexandria database"}, "values": {"plasma_frequency_eV": 4.35, "rms_fermi_velocity_1e5_m_per_s": 7.67, "resistivity_times_mean_free_path_1e-16_ohm_m2": 23.2, "lowest_plasma_frequency_eV": 1.44, "highest_plasma_frequency_eV": 5.23, "resistivity_times_mean_free_path_along_best_axis_1e-16_ohm_m2": 16.5, "resistivity_times_mean_free_path_along_worst_axis_1e-16_ohm_m2": 120}, "ground_state": {"method": "r²SCAN", "program": "dft", "energy_above_hull_meV_per_atom": 73, "magnetic_order": "none"}, "notes_on_the_results": {"notes": ["The plasma frequency is 5.23 eV in the ab plane and 1.44 along c, with a root mean square of 4.35. On their own k-mesh, these sums have 0.28 states per eV and atom at the Fermi level.", "The resistivity times λ is 16.5 × 10⁻¹⁶ Ω m² in the ab plane and 120 along c, with a harmonic mean of 23.2."]}, "run_times": {"this_property": ["r²SCAN single point with band energies, 5 runs (4 atoms, 578 k-points): from 13 s (bands at 111 k-points) to 31 s (bands at 320 k-points) on 4 vCPUs (Intel Xeon), summing to 1.8 min.", "BoltzTraP2, band interpolation and Boltzmann transport, 3 runs (4 atoms, 2 bands): from 7 s (111 irreducible k-points) to 9 s (598 irreducible k-points) on 4 vCPUs (AMD EPYC), summing to 24 s.", "Together these used 8.9 vCPU-minutes."]}}